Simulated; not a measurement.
{"property": "binding of a point defect to a dislocation", "host": "CdTe", "host_structure": "zinc-blende", "dislocation": "Frank partial of interstitial type", "burgers_vector": "1/3⟨111⟩, 3.79 Å long", "line": "⟨110⟩", "fault_plane": "{111}", "core": "Te core", "form": "a bonding that the learned potential proposed", "defect": "P in place of Te", "series": ["Substitutes for Te, and its vacancy, at the Frank partial of interstitial type (Te core) in CdTe, by defect", "P in place of Te at the dislocations of CdTe, by dislocation"], "definition": "The defect's energy in the perfect crystal less that at its best place found at the core, each over the same cell without it, so that a positive value means attraction. The defect is defined by the atoms added and removed, and may take any shape. The main value has the Fermi level at the middle of each method's own gap, and on each side the charge that HSE06 makes stable there, among those found. The cores' own bands keep their filling.", "cell": "A periodic cell of 624 atoms, 18.5 Å long along the line, has two straight dislocations of opposite sign, joined by a ribbon of extrinsic stacking fault. Each lies 24 Å from the nearest other, and the cell was strained to cancel its mean stress, except along the line. The two cores are chemically unlike, and can carry opposite charges, which shifts each one's electrostatic potential. One dislocation takes the defect.", "method": "Plane-wave PAW DFT in our DFT code, at 0 K, with no vibrations or spin–orbit coupling. Every run has a cutoff of 330 eV (the middle of its fade, and below the program's default for many elements), with our DFT code's larger frozen core for Cd and Te, and Gaussian smearing of 0.01 eV. r²SCAN relaxed the structures, at its own lattice. The values in HSE06 and a dielectric-dependent r²SCAN hybrid (13.3% exact exchange, which is 1/ε∞ in r²SCAN) are single points on those. Each supercell's energy follows our DFT code's search for lower electronic states, magnetic ones included. The reference is a perfect supercell of 576 atoms with the same length along the line. Forces are under 0.02 eV/Å, at the k-point (¼, ¼, ¼). Charged cells have Kumagai and Oba's correction, with r²SCAN's static permittivity (a mean of 10.7), and the two cells are aligned by the potential at the atoms farthest from the cores. A charge counts only where our own test finds its carriers bound to the defect, and not spread through the cell or along a core. A carrier that only a hybrid's own relaxation would trap is missed.", "search": "At the core the learned potential PET-MAD made 68 relaxations, from unlike sites and from random leaps. At each charge of the main search another learned potential relaxed 48 starts. DFT relaxed 27 structures: the lowest of those and some sites picked for their strain or bonding, and at other charges its own lowest and some with a bond opened. The perfect crystal was searched likewise, with 9 in DFT.", "known_errors": "This kind of calculation missed its small check against measurements. In Si, r²SCAN binds neutral O 44% and neutral B 90% more strongly than measured, and neutral Au 53% more weakly, though measurements average over sites. A weaker check of sites, mostly against images of nitride alloys, passed with 9 of 10: in eight cases in GaN, AlN and diamond (four from one experiment) r²SCAN puts the solute on the observed side of the core, as its size alone would, and in GaN it picks the dislocation that gathers more Al, but not the one that gathers more Mg. Binding energies in other hosts, and the charge levels, are unchecked. In 15 repeats, a cell with 1.8 times the atoms changed r²SCAN's binding by 0.025 eV (3%) on average, and by up to 0.08 eV (20%) for a charged dopant in GaAs. In 5, a longer line changed it by 0.016 eV (1%) on average. In 29 random cases, two searches from different seeds, one twice as wide and neither with exchanges of atoms, gave main values within 0.05 eV in 25. For a vacancy and an interstitial in SiC they differed by 0.6 and 0.7 eV (19 and 66%). In 6 cases the energy at some charge differed by over 0.1 eV, so the other charges and the levels are less sure. On 67 bindings in 14 semiconductors, r²SCAN in VASP differed by 0.024 eV (2%) on average, and at most by 0.18 eV (43%), for Cu in InP. That leaves out five in which VASP ended in another spin state, and those in which it gave no value. In 58 tests of r²SCAN, PBEsol and RPBE on small cells, these settings gave forces within 0.5% of those at 600 eV with the default cores.", "doubts": ["A charged defect's binding here includes the electrostatic potential of a charged line, which depends on the distance to the other core, and in a real crystal on its screening.", "Some of these results are doubtful; see the notes after them."], "charge": {"at_the_core": -1, "in_the_perfect_crystal": -1}, "binding_energy_eV": {"r²SCAN": 0.61, "HSE06": 0.7, "dielectric-dependent r²SCAN hybrid": 0.7}, "agreement": "All find attraction. They span 0.09 eV, or 13% of their mean size.", "by_charge": {"+3": {"r²SCAN at the core": "changes the other dislocation's bonds, probably by passing carriers to it", "r²SCAN in the perfect crystal": "leaves holes in a band"}, "+1": {"r²SCAN at the core": "2 Te + 2 Cd at 2.52–2.73 Å, 0.0 μB", "r²SCAN in the perfect crystal": "3 Cd + 1 Te at 2.52–2.59 Å, 0.0 μB, and metastable, as freeing carriers to a band gains 0.39 eV"}, "0": {"r²SCAN at the core": "2 Te + 1 Cd at 2.43–2.82 Å, 1.0 μB", "r²SCAN in the perfect crystal": "leaves holes in a band"}, "−1": {"r²SCAN at the core": "2 Te + 2 Cd at 2.49–2.75 Å, 0.0 μB", "r²SCAN in the perfect crystal": "4 Cd at 2.50–2.51 Å, 0.0 μB", "binding_eV": {"r²SCAN": 0.61, "HSE06": 0.7}}}, "charge_levels": {"about": "Transitions between the charges that count, in eV above the perfect crystal's valence edge, so with no shallow, hydrogen-like ones. HSE06 has only the charges that r²SCAN makes stable, or nearly so, in or near its gap, at the core or in the crystal. The core's are given only within the window in which the clean core stays neutral, as judged by the clean array's bands and by opening or forming a bond to trap two carriers, with like trials of one.", "r²SCAN": {"crystal's_gap": 1.17, "in_the_perfect_crystal": "none found", "window": [0.27, 1.13], "at_the_core": {"+1/−1": 0.41}, "binding_eV_with_the_Fermi_level_at_the_window's_ends": [0.89, 0.61]}, "HSE06": {"crystal's_gap": 1.52, "in_the_perfect_crystal": {"+1/−1": 0.13}, "window": [0.33, 1.44], "at_the_core": {"+1/−1": 0.65}, "binding_eV_with_the_Fermi_level_at_the_window's_ends": [1.35, 0.7]}}, "by_place": {"about": "r²SCAN's binding at each unlike place that it relaxed, with the charge −1 there and in the perfect crystal.", "columns": ["x from the core's middle (Å)", "y", "the clean site's volume (% over the crystal's)", "nearest atoms", "binding (eV)"], "rows": [[-0.7, 1.2, 7.3, "2 Te + 2 Cd at 2.49–2.75 Å", 0.61], [0.4, 3.9, 1.7, "1 Te + 3 Cd at 2.52–2.61 Å", 0.59], [-0.5, 1.5, 20.7, "2 Te + 1 Cd at 2.50–2.60 Å", 0.58], [-0.9, 1.0, 7.3, "1 Te + 2 Cd at 2.46–2.53 Å", 0.24], [-4.9, 0.6, -6.2, "4 Cd at 2.46–2.49 Å", 0.11], [-11.1, -10.8, 0.1, "4 Cd at 2.50–2.51 Å", 0.0, "between the dislocations"], [-0.6, 1.2, 7.3, "2 Te + 2 Cd at 2.52–2.74 Å", -0.24], [0.2, 3.3, 20.8, "3 Cd at 2.48–2.50 Å", -0.45], [1.8, -1.6, 11.9, "3 Cd at 2.43–2.53 Å", -0.47]]}, "structures_in_r²SCAN": {"about": "Of the main states. Atoms are given in Å from the guest, with z along the line, and at the core y normal to {111}. The crystal's nearest neighbours are 2.84 Å apart. A Löwdin charge depends on its basis, and suits only a comparison of the two places.", "clean_core": {"period_ang": 9.27, "in_9.27_ang_of_line": {"rings_of_3_4_5_or_7_atoms": {"4": 1, "5": 2, "7": 1}, "atoms_without_their_four_usual_neighbours": {"Cd bonded to 3 Te": 1, "Te bonded to 1 Cd and 2 Te": 1, "Te bonded to 2 Cd and 1 Te": 1, "Te bonded to 3 Cd": 3, "Te bonded to 3 Cd and 1 Te": 1}}, "shortest_and_longest_bonds_ang": {"Cd–Te": [2.69, 3.06], "Te–Te": [2.75, 2.81]}, "least_and_greatest_bond_angle_deg": [78, 152]}, "at_the_core": {"ang_from_the_core's_middle": 1.4, "side": "the extra half-plane's (compressed)", "clean_site's_Voronoi_volume_percent_over_the_crystal's": 7.3, "clean_site's_neighbours": {"Cd": 2, "Te": 1}, "electron's_potential_energy_at_the_clean_site_over_the_far_atoms'_eV": -0.38, "nearest_atoms": "2 Te + 2 Cd at 2.49–2.75 Å", "ang_off_its_site": 2.97, "host_atoms_that_moved_over_0.3_bonds": 4, "Lowdin_charge_e": -0.51, "moment_added_to_the_cell_muB": 0.0, "charge_correction_eV": 0.05, "atoms": ["P 0.00 0.00 0.00", "Te -0.38 -0.19 2.46", "Te 1.06 2.32 0.20", "Cd 1.51 -2.20 -0.13", "Cd -2.19 0.30 -1.64", "Te 0.38 0.08 -3.79", "Te -1.08 -3.78 0.28", "Cd -3.11 0.40 2.61", "Cd -0.40 -3.02 2.88", "Te -4.19 -0.54 0.24", "Cd -0.19 3.79 -1.93", "Cd -0.09 3.38 2.81", "Te 2.61 -2.94 2.40", "Te -2.87 3.05 -1.96", "Te 2.66 -2.94 -2.51", "Cd 4.00 2.49 0.26", "Te -2.93 3.19 2.67", "Cd -3.85 -3.32 0.34"]}, "in_the_perfect_crystal": {"nearest_atoms": "4 Cd at 2.50–2.51 Å", "ang_off_its_site": 0.0, "host_atoms_that_moved_over_0.3_bonds": 0, "Lowdin_charge_e": -1.4, "moment_added_to_the_cell_muB": 0.0, "charge_correction_eV": 0.05, "atoms": ["P 0.00 0.00 0.00", "Cd 0.00 -2.50 0.00", "Cd 2.36 0.83 0.00", "Cd -1.18 0.83 -2.05", "Cd -1.18 0.83 2.05", "Te 2.66 3.71 0.00", "Te 1.31 -3.75 2.27", "Te -3.95 0.01 2.30", "Te -1.33 3.71 -2.31", "Te -1.33 3.72 2.31", "Te 3.97 0.01 -2.27", "Te -3.95 0.01 -2.31", "Te 3.97 0.01 2.27", "Te 1.31 -3.75 -2.27", "Te -2.62 -3.75 0.00", "Te -0.03 0.02 4.58", "Te -0.03 0.01 -4.58"]}}, "notes_on_the_results": {"doubts": ["Atoms over two bonds from the defect moved by up to 0.9 Å, so the core has shifted or been rebuilt, and the value holds for one defect in each 19 Å of line."]}, "run_times": ["r²SCAN relaxation of the host alone in the dipole's cell, with a search for lower electronic states, in our DFT code (624 atoms): 90 s on one H100.", "a search of a defect's sites and shapes, with the learned potential PET-MAD, 2 runs (576 to 624 atoms): 233 to 278 s each on 16 vCPUs (AMD EPYC 9755).", "r²SCAN relaxation of the defect in the dipole's cell, with a search for lower electronic states, in our DFT code, 27 runs (624 atoms): 89 to 1,180 s each on one H100.", "relaxations with a learned potential, and not DFT, 8 runs (576 to 624 atoms): 4 to 17 s each on one shared H100.", "r²SCAN relaxation of the host after the guest has left, in the dipole's cell, with a search for lower electronic states, in our DFT code, 4 runs (624 atoms): 98 to 146 s each on one H100.", "HSE06 single point of the defect in the dipole's cell, with a search for lower electronic states, in our DFT code, 3 runs (624 atoms): 213 to 234 s each on one H100.", "HSE06 single point of the host alone in the dipole's cell, with a search for lower electronic states, in our DFT code (624 atoms): 216 s on one H100.", "r²SCAN relaxation of carriers that the clean core traps, in the dipole's cell, with a search for lower electronic states, in our DFT code, 10 runs (624 atoms): 137 to 560 s each on one H100.", "HSE06 single point of carriers that the clean core traps, in the dipole's cell, with a search for lower electronic states, in our DFT code, 3 runs (624 atoms): 194 to 217 s each on one H100.", "dielectric-dependent r²SCAN hybrid single point of the defect in the dipole's cell, with a search for lower electronic states, in our DFT code (624 atoms): 318 s on one H100.", "dielectric-dependent r²SCAN hybrid single point of the host alone in the dipole's cell, with a search for lower electronic states, in our DFT code (624 atoms): 301 s on one H100.", "r²SCAN relaxation of the host alone in the perfect supercell, with a search for lower electronic states, in our DFT code (576 atoms): 61 s on one H100.", "r²SCAN relaxation of the defect in the perfect supercell, with a search for lower electronic states, in our DFT code, 9 runs (576 atoms): 70 to 136 s each on one H100.", "HSE06 single point of the defect in the perfect supercell, with a search for lower electronic states, in our DFT code, 2 runs (576 atoms): 164 to 175 s each on one H100.", "HSE06 single point of the host alone in the perfect supercell, with a search for lower electronic states, in our DFT code (576 atoms): 135 s on one H200.", "dielectric-dependent r²SCAN hybrid single point of the defect in the perfect supercell, with a search for lower electronic states, in our DFT code (576 atoms): 238 s on one H100.", "dielectric-dependent r²SCAN hybrid single point of the host alone in the perfect supercell, with a search for lower electronic states, in our DFT code (576 atoms): 201 s on one H200."]}